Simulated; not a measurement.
{"formula": "Cu2InSeS2", "space_group": "Cc", "property": "band gap", "method": {"name": "HSE06, without phonons or spin–orbit coupling, but for the values that name the coupling", "program": "dft", "known_error": "In our tests HSE06 closed several narrow gaps, of up to 0.3 eV, and an optical one of 0.75 eV. A zero can also be false where the real crystal has a lower symmetry."}, "notes": ["The calculation keeps the crystal's symmetry, so it could miss a gap that needs orbitals or charges to order, or atoms to pair."], "structure": {"cell": {"a": 6.745, "b": 11.7, "c": 6.699, "beta": 109}, "sites": [["Cu", "4a", 0, 0.0898, 0], ["Cu", "4a", 0.0071, 0.2544, 0.4813], ["In", "4a", 0.4976, 0.0906, 0.4955], ["Se", "4a", 0.4017, 0.4152, 0.1249], ["S", "4a", 0.3611, 0.0927, 0.1001], ["S", "4a", 0.3632, 0.262, 0.6253]], "relaxed_in": "r²SCAN", "starting_structure": "a calculated one from the Open Quantum Materials Database"}, "values": {"band_gap_eV": 0.0, "band_gap_with_spin_orbit_eV": 0.0}, "ground_state": {"method": "r²SCAN", "program": "dft", "energy_above_hull_meV_per_atom": 5, "band_gap_eV": 0.0, "magnetic_order": "none"}, "notes_on_the_results": {"notes": ["When HSE06 is made self-consistent with spin–orbit coupling, there is still no gap."]}, "run_times": {"this_property": ["HSE06 single point with band energies (12 atoms, 4×4×4 k-mesh, bands at 5 k-points): 51 s on 16 vCPUs (AMD EPYC).", "HSE06 single point (12 atoms, 4×4×4 k-mesh): 35 s on 16 vCPUs (AMD EPYC).", "r²SCAN+SOC single point with band energies (12 atoms, 5×5×5 k-mesh, with a search for the band edges over many further k-points): 31 s on 16 vCPUs (AMD EPYC).", "HSE06+SOC single point with band energies (12 atoms, 4×4×4 k-mesh, bands at 1 k-point): 3.6 min on 32 vCPUs (AMD EPYC).", "Together these used 2.4 vCPU-hours."]}}